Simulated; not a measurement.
{"formula": "BaGd2CuO5", "space_group": "Pnma", "property": "the electronic and static permittivities, Born charges and optical vibrations at Γ", "method": {"name": "the dielectric response, starting from the crystal as relaxed in PBE+D3", "program": "our DFT code", "run_in": "PBE+D3", "as_run": ["Our DFT code calculated the response to a field and the vibrations at Γ by perturbation theory in PBE+D3, for the relaxed crystal, in its magnetic order."], "by_quantity": ["birefringence: PBE+D3, of the electrons alone, at long wavelengths; in size", "refractive index: PBE+D3, of the electrons alone, at long wavelengths"], "in_general": "Perturbation theory gives the electronic permittivity and, except in most magnets, the Born charges. Where it can't take the ground state's functional, another stands in. Harmonic vibrations give the ions' part. Against measurements, r²SCAN's electronic permittivity was typically 5% off (HSE06's 2%), at worst 31% high or 66% low, and the top frequency 3%. Across 120 crystals, r²SCAN's static permittivity was typically 4% off below 20, and 21% above. Our DFT code gives the electrons' response and force constants. A repeat uses VASP. Our own scripts take slopes where runs give only forces or Berry phases, impose symmetry and sum rules, find the modes, and apply Gonze and Lee's formulas.", "caveats": ["In our tests r²SCAN's ε∞ was 7% above measurement in GaAs, but 29% in Cu₂O, whose band edge has d states."]}, "notes": ["Our DFT code calculated the response to a field and the vibrations at Γ by perturbation theory in PBE+D3, for the relaxed crystal, in its magnetic order."], "caution": "Some of these results are doubtful; see the notes after them.", "structure": {"cell": {"a": 12.267, "b": 5.715, "c": 7.229}, "sites": [["Ba", "4c", 0.0941, 0.25, 0.0695], ["Gd", "4c", 0.212, 0.25, 0.6136], ["Gd", "4c", 0.4259, 0.25, 0.8957], ["Cu", "4c", 0.3392, 0.25, 0.2829], ["O", "4c", 0.4016, 0.25, 0.5784], ["O", "8d", 0.0665, 0.5089, 0.6677], ["O", "8d", 0.2271, 0.0062, 0.3522]], "relaxed_in": "PBE+D3", "starting_structure": "a calculated one from the Materials Project"}, "values": {"electronic_permittivity": 6.84, "static_permittivity": 23.4, "refractive_index": 2.616, "birefringence": 0.506, "lowest_optical_vibration_at_Γ_in_cm⁻¹": 58, "highest_vibration_at_Γ_without_the_longitudinal_shift_in_cm⁻¹": 571, "highest_vibration_at_Γ_with_the_longitudinal_shift_in_cm⁻¹": 572}, "notes_on_the_results": {"notes": ["Electronic permittivity ε∞, with the ions held: 7.82 along a, 7.48 along b and 5.24 along c, with a mean of 6.84. Well below the gap and above the vibrations, the mean gives a refractive index of 2.616, and the birefringence is 0.506. In PBE+D3, whose gaps are usually too narrow, the least direct gap is only 0.94 eV, so the index and the figures that follow from it may be too large. In our tests r²SCAN's ε∞ was 7% above measurement in GaAs, but 29% in Cu₂O, whose band edge has d states.", "Born charges in e, as means over directions, with their range over an element's sites: Ba +2.86, Gd +3.86 to +4.24, Cu +1.53, O −2.68 to −2.37.", "Static permittivity, with the ions free and the cell held: 22.7 along a, 24.5 along b and 22.9 along c, with a mean of 23.4. Of the 16.5 that the ions add to the mean, 2.11 comes from the vibration at 247 cm⁻¹ (kinetic energy 53% O, 30% Gd and 15% Cu), 1.89 from that at 188 cm⁻¹ (48% O, 28% Cu and 24% Gd) and 1.51 from that at 85 cm⁻¹ (78% Ba and 13% Gd). The lowest vibration that adds 0.1 or more is at 81 cm⁻¹ (48% Ba and 40% O), and adds 1.33. The polar vibrations' mean frequency, weighted by what each adds and taken over inverse squares, is 144 cm⁻¹.", "Optical vibrations at Γ, without the longitudinal shift, run from 58 to 571 cm⁻¹, and number 105. The lowest one's kinetic energy is 64% Ba and 28% Gd, and the highest one's 100% O. With the field that a long polar wave brings, the highest frequency in any direction is 572 cm⁻¹."], "on_the_method": {"caveats": ["In PBE+D3, whose gaps are usually too narrow, the least direct gap is only 0.94 eV, so the index and the figures that follow from it may be too large."]}}, "run_times": {"this_calculation": ["Our DFT code, PBE+D3 DFPT Γ-point phonons, permittivity and Born charges with their ground state (36 atoms, 48 k-points, 192-point k-mesh for the field's response in a reduced basis, spin-polarised): 3.3 h on 32 vCPUs (Intel Xeon)."]}}